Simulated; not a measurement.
{"guest": "Pt", "face": "ε-TaN(10-11)", "about": "Pt in place of N, from the face inwards. That bears on whether it gathers at the face of a growing film of TaN, or is buried in it. The face was cut from the crystal with a = 5.21, c = 2.91 Å, with N outermost.", "method": "Plane-wave PAW DFT in VASP 6.6.1, with its usual datasets at 450 eV. rev-vdW-DF2 made the structures, from the proposals of the learned potential PET-MAD. RPBE, BEEF-vdW and r²SCAN+rVV10 are single points on those, with all lengths scaled to each one's own lattice. The face is an ideal one, in a small cell with no other defect, and energies are electronic unless they say otherwise. The slab is Ta45N45, 11.6 Å thick with its lowest 33 atoms held, in a cell of 0.84 nm² by 25.2 Å. Its k-mesh is 2×2 shifted for structures and 4×4 shifted for energies, which are extrapolated from a Gaussian smearing of 0.2 eV, and have a dipole correction. The slab's runs have no spin, and each state was tested for a magnet from one start in rev-vdW-DF2. Against rev-vdW-DF2's, lengths are +0.8% in RPBE, +0.4% in BEEF-vdW, -0.2% in r²SCAN+rVV10. The guest is counted from solid Pt, and the atom that it replaces from NH3 less 3/2 H2, in the gas, which needn't be in equilibrium with this compound.", "search": "One N atom was replaced in each of 4 of its planes. At each site, PET-MAD relaxed 32 starts up to 1.5 Å off the site, and DFT the lowest one or two that stayed within 2.4 Å of it and left the other atoms on theirs. Any structure in which whole planes of the film had slid was set aside, even if lower, since these values are for the unfaulted film. The guest may be lower between the atoms, on top of the face, or where a neighbour has filled the site, none of which is sought here, and nor is any barrier.", "known_errors": ["Our check against measurements, mostly quoted ones, had only lone atoms in pure metals, with no halogen and only two on a lattice site. It added the interstitials' zero-point energies. For the deepest H's energy against the enthalpy of solution in the bulk, in 14 cases (H), rev-vdW-DF2 was off by a mean 0.11 eV (24% of their mean size), and by 21% in the changes between them, which met our mark. The first figure is 42% in RPBE, 52% in BEEF-vdW and 23% in r²SCAN+rVV10. For the face's state against the deepest, beside the enthalpy of segregation, in 15 cases (C, S, Si and H), rev-vdW-DF2 was off by a mean 0.29 eV (23% of their mean size), and by 56% in the changes between them, which missed our mark. The first figure is 25% in RPBE, 25% in BEEF-vdW and 30% in r²SCAN+rVV10. Those on a lattice site were off by 0.70 eV (50%) and 0.75 eV (79%), against measurements that we had marked beforehand as weak.", "In random samples, the differences between a case's states and tops moved by a mean 0.01 eV (1% of their mean size) and at most 0.10 eV, in 174 cases, with two more k-points each way in rev-vdW-DF2. Lone atoms' formation energies then moved by a mean 0.01 eV (1% of their mean size) and at most 0.14 eV, in 171 cases. The Bader charges' grid wasn't tested.", "Our DFT code, a second code with its own datasets, differed on the energies between states and tops by a mean 0.02 eV (1% of their mean size) and at most 0.14 eV, in 122 cases, and in r²SCAN+rVV10 by a mean 0.02 eV (1% of their mean size) and at most 0.15 eV, in 122 cases. It didn't repeat the formation energies.", "On lattice sites, a larger slab moved those differences in rev-vdW-DF2 by a mean 0.11 eV (13% of their mean size) and at most 0.53 eV, in 18 cases, and the formation energies by a mean 0.09 eV (5% of their mean size) and at most 0.59 eV, in 20 cases.", "Between the atoms, a larger slab moved those differences in rev-vdW-DF2 by a mean 0.08 eV (4% of their mean size) and at most 0.37 eV, in 9 cases, and the formation energies by a mean 0.05 eV (4% of their mean size) and at most 0.20 eV, in 9 cases.", "With three times the starts, on the same potential, 1 of 119 states and 1 of 15 tops were new or over 0.05 eV lower."], "sites": [{"site_under_the_outermost_atoms_Å": 0.0, "the_guest_lies": "beside or over the vacancy, rather than in it", "formation_energy_eV": {"rev-vdW-DF2": 1.2, "RPBE": 0.51, "BEEF-vdW": 0.87, "r²SCAN+rVV10": 1.23, "range": "0.72 eV, 76% of their mean size", "signs": "agree"}, "energy_over_that_at_4.8_Å_eV": {"rev-vdW-DF2": -5.7, "RPBE": -5.52, "BEEF-vdW": -5.72, "r²SCAN+rVV10": -5.91, "range": "0.39 eV, 7% of their mean size", "signs": "agree"}, "in_rev-vdW-DF2": {"move_off_the_site_Å": 0.86, "height_over_the_clean_face's_outermost_atoms_Å": 0.83, "nearest_neighbours_Å": {"Ta": [2.53, 2.55, 2.63], "N": [3.05]}, "bader_charge_e": -1.03, "largest_move_of_a_film_atom_Å": 0.09, "it_and_its_neighbours_Å": "Pt 0.00 0.00 0.83; Ta -0.08 -2.11 -0.57; Ta 1.84 0.51 -0.86; Ta -1.55 0.44 -1.24; N -0.82 2.40 -0.86"}}, {"site_under_the_outermost_atoms_Å": 0.8, "the_guest_lies": "beside or over the vacancy, rather than in it", "formation_energy_eV": {"rev-vdW-DF2": 1.18, "RPBE": 0.44, "BEEF-vdW": 0.83, "r²SCAN+rVV10": 1.17, "range": "0.74 eV, 82% of their mean size", "signs": "agree"}, "energy_over_that_at_4.8_Å_eV": {"rev-vdW-DF2": -5.71, "RPBE": -5.59, "BEEF-vdW": -5.76, "r²SCAN+rVV10": -5.97, "range": "0.38 eV, 7% of their mean size", "signs": "agree"}, "in_rev-vdW-DF2": {"move_off_the_site_Å": 1.36, "height_over_the_clean_face's_outermost_atoms_Å": 0.49, "nearest_neighbours_Å": {"N": [2.48], "Ta": [2.55, 2.6, 2.64]}, "bader_charge_e": -1.02, "largest_move_of_a_film_atom_Å": 0.13, "it_and_its_neighbours_Å": "Pt 0.00 0.00 0.49; N 0.69 -2.33 0.03; Ta 1.58 1.73 -0.51; Ta -1.87 1.22 -0.84; Ta -0.86 -1.75 -1.29"}}, {"site_under_the_outermost_atoms_Å": 2.4, "the_guest_lies": "in the site", "formation_energy_eV": {"rev-vdW-DF2": 6.52, "RPBE": 5.79, "BEEF-vdW": 6.31, "r²SCAN+rVV10": 6.74, "range": "0.95 eV, 15% of their mean size", "signs": "agree"}, "energy_over_that_at_4.8_Å_eV": {"rev-vdW-DF2": -0.38, "RPBE": -0.24, "BEEF-vdW": -0.27, "r²SCAN+rVV10": -0.4, "range": "0.16 eV, 50% of their mean size", "signs": "agree"}, "in_rev-vdW-DF2": {"move_off_the_site_Å": 0.59, "height_over_the_clean_face's_outermost_atoms_Å": -2.01, "nearest_neighbours_Å": {"N": [2.3], "Ta": [2.35, 2.41, 2.46, 2.6, 2.66, 2.78]}, "bader_charge_e": -1.27, "largest_move_of_a_film_atom_Å": 0.66, "it_and_its_neighbours_Å": "Pt 0.00 0.00 -2.01; N 0.37 0.75 0.13; Ta 1.57 0.47 -3.69; Ta 0.30 -1.35 -0.05; Ta -1.38 1.76 -1.00; Ta -0.61 -2.40 -2.81; Ta -2.06 0.21 -3.67; Ta 1.99 1.56 -0.85"}}, {"site_under_the_outermost_atoms_Å": 4.8, "the_guest_lies": "in the site", "formation_energy_eV": {"rev-vdW-DF2": 6.9, "RPBE": 6.02, "BEEF-vdW": 6.58, "r²SCAN+rVV10": 7.14, "range": "1.12 eV, 17% of their mean size", "signs": "agree"}, "in_rev-vdW-DF2": {"move_off_the_site_Å": 0.42, "height_over_the_clean_face's_outermost_atoms_Å": -4.83, "nearest_neighbours_Å": {"Ta": [2.31, 2.49, 2.5, 2.51, 2.53], "N": [2.77]}, "bader_charge_e": -1.33, "largest_move_of_a_film_atom_Å": 0.64, "it_and_its_neighbours_Å": "Pt 0.00 0.00 -4.83; Ta 1.82 0.70 -6.07; Ta -1.27 1.69 -3.51; Ta 0.26 -1.10 -2.60; Ta -0.63 -2.39 -5.28; Ta -2.12 0.32 -6.18; N 1.28 -2.37 -4.18"}}], "doubts": ["Some of these results are doubtful; see the notes after them."], "notes_on_the_results": {"doubts": ["The state at 2.4 Å isn't the lowest that was found. A structure with one of the film's atoms moved by over 1.5 Å lies 2.07 eV lower, in rev-vdW-DF2 on the structures' mesh, and such structures weren't sought for themselves."]}, "run_times": ["rev-vdW-DF2 single points on a crystal at several volumes in VASP, 2 runs (1 to 6 atoms): 353 to 472 s each on 16 vCPUs (AMD EPYC, Intel Xeon).", "RPBE single points on a crystal at several volumes in VASP, 2 runs (1 to 6 atoms): 21 to 100 s each on 16 vCPUs (AMD EPYC).", "BEEF-vdW single points on a crystal at several volumes in VASP, 2 runs (1 to 6 atoms): 467 to 478 s each on 16 vCPUs (AMD EPYC).", "r²SCAN+rVV10 single points on a crystal at several volumes in VASP, 2 runs (1 to 6 atoms): 132 to 345 s each on 16 vCPUs (AMD EPYC, Intel Xeon).", "a search with the learned potential PET-MAD, 5 runs (90 atoms): 64 to 93 s each on 16 vCPUs (AMD EPYC, Intel Xeon).", "rev-vdW-DF2 relaxation of a slab in VASP, with the learned potential PET-MAD choosing the steps, 8 runs (90 atoms): 694 to 3,041 s each on 16 vCPUs (AMD EPYC, Intel Xeon).", "rev-vdW-DF2 single point on a slab in VASP, with Bader's charges by critic2, 5 runs (90 atoms): 1,184 to 1,874 s each on 16 vCPUs (AMD EPYC).", "RPBE, BEEF-vdW and r²SCAN+rVV10 single points on a slab in VASP, 5 runs (90 atoms): 3,607 to 8,414 s each on 16 vCPUs (AMD EPYC, Intel Xeon).", "rev-vdW-DF2 test for spin in VASP, 5 runs (90 atoms): 1,275 to 2,019 s each on 16 vCPUs (AMD EPYC, Intel Xeon).", "rev-vdW-DF2 relaxation of a molecule, and its single points in four functionals, in VASP, 2 runs (2 to 4 atoms): 132 to 197 s each on 16 vCPUs (AMD EPYC, Intel Xeon)."]}